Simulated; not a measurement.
{"formula": "Zr3NiIr2Zn2In", "space_group": "Amm2", "property": "Mössbauer parameters", "of": {"nucleus": "193Ir"}, "method": {"name": "r²SCAN", "program": "dft", "known_error": "These runs use's own PAW data, which differ from the ground state's."}, "notes": ["Spin–orbit coupling is left out, which can move the gradients at and beside Ir and In. In our tests it moved some heavy elements' by next to nothing, and Bi's in Bi₂Se₃ by over half."], "values": {"sites": {"Ir": {"isomer_shift_mm_per_s": 1.78, "quadrupole_splitting_mm_per_s": 5.0, "Vzz_1e21_V_per_m2": 32.2, "asymmetry": 0.19, "Vzz_axis": "along a"}}}, "structure": {"cell": {"a": 3.34, "b": 12.699, "c": 7.295}, "sites": [["Zr", "2a", 0, 0, 0], ["Zr", "4d", 0, 0.2081, 0.4104], ["Ni", "2a", 0, 0, 0.6339], ["Ir", "4e", 0.5, 0.1668, 0.1076], ["Zn", "4e", 0.5, 0.13, 0.7356], ["In", "2b", 0.5, 0, 0.3652]], "relaxed_in": "r²SCAN", "starting_structure": "a calculated one from the Open Quantum Materials Database"}, "ground_state": {"method": "r²SCAN", "program": "dft", "energy_above_hull_meV_per_atom": 41, "magnetic_order": "none"}, "notes_on_the_results": {"notes": ["The parameters are for atoms at rest. Velocities are for the γ ray of 73 keV. The splitting has the sign of eQVzz, for the ground level's tabulated quadrupole moment Q of +751 mb (Stone, IAEA, INDC(NDS)-0833, 2021).", "By Löwdin's projections in the DFT code, Ir's d orbitals hold 8.09 electrons, and dxy + dx²−y² − (dxz + dyz)/2 − dz² is +0.06, with z along the axis of Vzz. These counts move charge from anions to cations, so they compare only between sites with like neighbours, and to about 0.03 electron. A positive imbalance makes Vzz more positive, but uneven p orbitals, which aren't counted, often outweigh it.", "The isomer shift is against Ir metal, from the density at the nucleus by a straight line that is fitted to the measured shifts of 7 sites. So few sites make the known error itself unsure, and five of them are complex ions, which we calculated in salts of our own choice."]}, "run_times": {"this_property": ["r²SCAN single point with electric field gradients (9 atoms, 2,688 k-points): 3.1 min on 4 vCPUs (Intel Xeon).", "r²SCAN single point with electric field gradients on a coarser k-mesh as a check (9 atoms, 1,200 k-points): 60 s on 4 vCPUs (Intel Xeon).", "r²SCAN single point (9 atoms, 600 k-points): 78 s on 4 vCPUs (AMD EPYC).", "Together these used 21 vCPU-minutes."]}}